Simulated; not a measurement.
{"guest": "Rh", "face": "TaSi₂(10-12)", "about": "Rh in place of Ta, from the face inwards. That bears on whether it gathers at the face of a growing film of TaSi2, or is buried in it. The face was cut from the crystal with a = 4.80, c = 6.59 Å, with Si outermost.", "method": "Plane-wave PAW DFT in VASP 6.6.1, with its usual datasets at 450 eV. rev-vdW-DF2 made the structures, from the proposals of the learned potential PET-MAD. RPBE, BEEF-vdW and r²SCAN+rVV10 are single points on those, with all lengths scaled to each one's own lattice. The face is an ideal one, in a small cell with no other defect, and energies are electronic unless they say otherwise. The slab is Ta24Si52, 10.2 Å thick with its lowest 24 atoms held, in a cell of 1.02 nm² by 23.9 Å. Its k-mesh is 2×2 shifted for structures and 4×3 shifted for energies, which are extrapolated from a Gaussian smearing of 0.2 eV, and have a dipole correction. The slab's runs have no spin, and each state was tested for a magnet from one start in rev-vdW-DF2. As the clean slab relaxed, an atom moved by 0.37 Å from the ideal cut. Against rev-vdW-DF2's, lengths are +0.6% in RPBE, +0.0% in BEEF-vdW, -0.5% in r²SCAN+rVV10. The guest is counted from solid Rh, and the atom that it replaces from solid Ta, which needn't be in equilibrium with this compound.", "search": "One Ta atom was replaced in each of 4 of its planes. At each site, PET-MAD relaxed 32 starts up to 1.5 Å off the site, and DFT the lowest one or two that stayed within 2.4 Å of it and left the other atoms on theirs. Any structure in which whole planes of the film had slid was set aside, even if lower, since these values are for the unfaulted film. The guest may be lower between the atoms, on top of the face, or where a neighbour has filled the site, none of which is sought here, and nor is any barrier.", "known_errors": ["Our check against measurements, mostly quoted ones, had only lone atoms in pure metals, with no halogen and only two on a lattice site. It added the interstitials' zero-point energies. For the deepest H's energy against the enthalpy of solution in the bulk, in 14 cases (H), rev-vdW-DF2 was off by a mean 0.11 eV (24% of their mean size), and by 21% in the changes between them, which met our mark. The first figure is 42% in RPBE, 52% in BEEF-vdW and 23% in r²SCAN+rVV10. For the face's state against the deepest, beside the enthalpy of segregation, in 15 cases (C, S, Si and H), rev-vdW-DF2 was off by a mean 0.29 eV (23% of their mean size), and by 56% in the changes between them, which missed our mark. The first figure is 25% in RPBE, 25% in BEEF-vdW and 30% in r²SCAN+rVV10. Those on a lattice site were off by 0.70 eV (50%) and 0.75 eV (79%), against measurements that we had marked beforehand as weak.", "In random samples, the differences between a case's states and tops moved by a mean 0.01 eV (1% of their mean size) and at most 0.10 eV, in 174 cases, with two more k-points each way in rev-vdW-DF2. Lone atoms' formation energies then moved by a mean 0.01 eV (1% of their mean size) and at most 0.14 eV, in 171 cases. The Bader charges' grid wasn't tested.", "Our DFT code, a second code with its own datasets, differed on the energies between states and tops by a mean 0.02 eV (1% of their mean size) and at most 0.14 eV, in 122 cases, and in r²SCAN+rVV10 by a mean 0.02 eV (1% of their mean size) and at most 0.15 eV, in 122 cases. It didn't repeat the formation energies.", "On lattice sites, a larger slab moved those differences in rev-vdW-DF2 by a mean 0.11 eV (13% of their mean size) and at most 0.53 eV, in 18 cases, and the formation energies by a mean 0.09 eV (5% of their mean size) and at most 0.59 eV, in 20 cases.", "Between the atoms, a larger slab moved those differences in rev-vdW-DF2 by a mean 0.08 eV (4% of their mean size) and at most 0.37 eV, in 9 cases, and the formation energies by a mean 0.05 eV (4% of their mean size) and at most 0.20 eV, in 9 cases.", "With three times the starts, on the same potential, 1 of 119 states and 1 of 15 tops were new or over 0.05 eV lower."], "sites": [{"site_under_the_outermost_atoms_Å": 0.8, "the_guest_lies": "in the site", "formation_energy_eV": {"rev-vdW-DF2": -0.32, "RPBE": -0.36, "BEEF-vdW": -0.37, "r²SCAN+rVV10": -0.3, "range": "0.07 eV, 21% of their mean size", "signs": "agree"}, "energy_over_that_at_4.2_Å_eV": {"rev-vdW-DF2": -1.23, "RPBE": -1.21, "BEEF-vdW": -1.28, "r²SCAN+rVV10": -1.33, "range": "0.12 eV, 10% of their mean size", "signs": "agree"}, "in_rev-vdW-DF2": {"move_off_the_site_Å": 0.28, "height_over_the_clean_face's_outermost_atoms_Å": -1.06, "nearest_neighbours_Å": {"Si": [2.39, 2.46, 2.56, 2.56, 2.7, 2.71, 2.75, 2.75], "Ta": [3.0]}, "bader_charge_e": -0.83, "largest_move_of_a_film_atom_Å": 0.49, "it_and_its_neighbours_Å": "Rh 0.00 0.00 -1.06; Si -1.27 -0.78 -2.93; Si 1.14 -2.00 -1.91; Si -0.16 2.12 -2.48; Si 0.71 2.31 -0.20; Si 2.43 1.07 -1.53; Si 2.33 -0.91 -0.02; Si -2.47 1.13 -1.47; Si -2.37 -0.95 -0.04; Ta 1.17 0.28 -3.80"}}, {"site_under_the_outermost_atoms_Å": 1.2, "the_guest_lies": "in the site", "formation_energy_eV": {"rev-vdW-DF2": -0.12, "RPBE": -0.15, "BEEF-vdW": -0.13, "r²SCAN+rVV10": -0.02, "range": "0.13 eV, 124% of their mean size", "signs": "too near zero to tell"}, "energy_over_that_at_4.2_Å_eV": {"rev-vdW-DF2": -1.03, "RPBE": -1.0, "BEEF-vdW": -1.04, "r²SCAN+rVV10": -1.05, "range": "0.05 eV, 5% of their mean size", "signs": "agree"}, "in_rev-vdW-DF2": {"move_off_the_site_Å": 0.3, "height_over_the_clean_face's_outermost_atoms_Å": -1.48, "nearest_neighbours_Å": {"Si": [2.43, 2.44, 2.51, 2.6, 2.61, 2.69, 2.71], "Ta": [2.97]}, "bader_charge_e": -0.85, "largest_move_of_a_film_atom_Å": 0.45, "it_and_its_neighbours_Å": "Rh 0.00 0.00 -1.48; Si -1.08 -1.97 -2.40; Si 1.41 -0.93 -3.24; Si -2.26 0.98 -1.98; Si -2.15 -0.98 -0.40; Si 0.12 2.17 -2.93; Si 2.51 0.90 -1.86; Si -1.00 2.03 0.01; Ta -1.10 0.21 -4.23"}}, {"site_under_the_outermost_atoms_Å": 3.3, "the_guest_lies": "in the site", "formation_energy_eV": {"rev-vdW-DF2": 0.53, "RPBE": 0.46, "BEEF-vdW": 0.53, "r²SCAN+rVV10": 0.61, "range": "0.15 eV, 28% of their mean size", "signs": "agree"}, "energy_over_that_at_4.2_Å_eV": {"rev-vdW-DF2": -0.39, "RPBE": -0.39, "BEEF-vdW": -0.38, "r²SCAN+rVV10": -0.42, "range": "0.04 eV, 10% of their mean size", "signs": "agree"}, "in_rev-vdW-DF2": {"move_off_the_site_Å": 0.21, "height_over_the_clean_face's_outermost_atoms_Å": -3.49, "nearest_neighbours_Å": {"Si": [2.48, 2.55, 2.57, 2.57, 2.6, 2.65, 2.8, 2.83, 3.01], "Ta": [3.1]}, "bader_charge_e": -0.77, "largest_move_of_a_film_atom_Å": 0.3, "it_and_its_neighbours_Å": "Rh 0.00 0.00 -3.49; Si -1.15 -0.85 -5.51; Si 1.15 -2.02 -4.54; Si -0.02 2.07 -5.01; Si 0.07 0.18 -0.92; Si -0.01 2.32 -2.31; Si -2.34 1.04 -4.16; Si 2.50 1.06 -4.17; Si 2.34 -1.18 -2.42; Si -2.52 -1.23 -2.41; Ta 1.21 0.19 -6.34"}}, {"site_under_the_outermost_atoms_Å": 4.2, "the_guest_lies": "in the site", "formation_energy_eV": {"rev-vdW-DF2": 0.91, "RPBE": 0.85, "BEEF-vdW": 0.91, "r²SCAN+rVV10": 1.03, "range": "0.18 eV, 19% of their mean size", "signs": "agree"}, "in_rev-vdW-DF2": {"move_off_the_site_Å": 0.09, "height_over_the_clean_face's_outermost_atoms_Å": -4.2, "nearest_neighbours_Å": {"Si": [2.56, 2.6, 2.61, 2.61, 2.71, 2.73, 2.76, 2.8, 2.98, 3.04]}, "bader_charge_e": -0.67, "largest_move_of_a_film_atom_Å": 0.14, "it_and_its_neighbours_Å": "Rh 0.00 0.00 -4.20; Si 1.17 1.91 -2.96; Si 0.10 -0.35 -6.78; Si -0.04 -2.49 -4.98; Si -1.14 0.70 -1.96; Si 0.06 2.11 -5.89; Si 2.39 1.03 -5.03; Si -2.33 -1.17 -3.30; Si -2.45 1.08 -5.04; Si 2.56 -1.19 -3.26; Si 0.02 -2.32 -2.24"}}], "run_times": ["rev-vdW-DF2 single points on a crystal at several volumes in VASP, 3 runs (1 to 9 atoms): 361 to 716 s each on 16 vCPUs (AMD EPYC).", "RPBE single points on a crystal at several volumes in VASP, 3 runs (1 to 9 atoms): 25 to 119 s each on 16 vCPUs (AMD EPYC, Intel Xeon).", "BEEF-vdW single points on a crystal at several volumes in VASP, 3 runs (1 to 9 atoms): 242 to 758 s each on 16 vCPUs (AMD EPYC, Intel Xeon).", "r²SCAN+rVV10 single points on a crystal at several volumes in VASP, 3 runs (1 to 9 atoms): 82 to 454 s each on 16 vCPUs (AMD EPYC).", "a search with the learned potential PET-MAD, 5 runs (76 atoms): 63 to 84 s each on 16 vCPUs (AMD EPYC).", "rev-vdW-DF2 relaxation of a slab in VASP, with the learned potential PET-MAD choosing the steps, 7 runs (76 atoms): 428 to 1,714 s each on 16 vCPUs (AMD EPYC, Intel Xeon).", "rev-vdW-DF2 single point on a slab in VASP, with Bader's charges by critic2, 5 runs (76 atoms): 403 to 641 s each on 16 vCPUs (AMD EPYC, Intel Xeon).", "RPBE, BEEF-vdW and r²SCAN+rVV10 single points on a slab in VASP, 5 runs (76 atoms): 2,174 to 3,785 s each on 16 vCPUs (AMD EPYC, Intel Xeon).", "rev-vdW-DF2 test for spin in VASP, 5 runs (76 atoms): 738 to 4,740 s each on 16 vCPUs (AMD EPYC, Intel Xeon)."]}